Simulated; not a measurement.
{"formula": "HfCo2Ir", "space_group": "P4/mmm", "property": "altermagnetism and spin splitting", "method": {"name": "r²SCAN", "program": "dft", "known_error": "Its classing of a given order agreed with a second analysis for all 137 antiferromagnets in our tests, so it is as sure as the calculated order and structure."}, "notes": ["The values leave out spin–orbit coupling.", "The remaining notes are on the crystal's structure and ground state.", "r²SCAN puts the magnetic metals Cr, Fe and Co too low in energy beside many of their compounds, so one that has been made can seem unstable, most of all where that element is among its competing phases.", "r²SCAN can give a metal moments that are too large, or that the real one lacks, and can choose the wrong order."], "structure": {"cell": {"a": 3.743, "c": 4.006}, "sites": [["Hf", "1a", 0, 0, 0], ["Co", "2e", 0, 0.5, 0.5], ["Ir", "1c", 0.5, 0.5, 0]], "relaxed_in": "r²SCAN", "starting_structure": "a calculated one from the Alexandria database"}, "values": {"is_altermagnet": false, "largest_spin_moment_within_a_sphere_μB": 1.51, "best_other_order_less_best_altermagnet_meV_per_magnetic_atom": -96}, "ground_state": {"method": "r²SCAN", "program": "dft", "energy_above_hull_meV_per_atom": 138, "magnetic_order": "antiferromagnetic"}, "notes_on_the_results": {"notes": ["In the calculated order, spins are parallel out to 3.74 Å, and opposed in all of the Co–Co pairs at 4.01 Å and in all at 4.80 Å. The real crystal's pattern can be another.", "It isn't an altermagnet, since a translation takes one spin's atoms to the other's, which makes the two spins' bands the same at every k-point. Of the orders that were searched, the best altermagnet lies 96 meV per Co higher. That compares the best order of each sort on the structure and k-points of the search's rougher runs, and so leaves out what each gains by relaxing."]}}